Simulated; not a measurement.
{"formula": "BaSr3Ga", "space_group": "C2/m", "property": "magnetic moments under pressure", "method": {"name": "r²SCAN, from cells of slightly less and more volume with the shape and atoms relaxed, at 0 K", "program": "dft", "known_error": "In our tests of r²SCAN on three strongly magnetic metals, the net moment's fall with pressure was within 12% of the measured one in two of them, but three times too small in YFe₂, and in 29 crystals whose d ln m/d ln V was 1 or more, another meta-GGA found no magnetic order in half, and typically differed by a factor of two in the rest."}, "caution": "The crystal's structure or ground state is in some doubt; see the notes after the results.", "values": {"log_moment_slope_with_log_volume": 0.7, "hydrostatic_bulk_modulus_GPa": 15.3}, "structure": {"cell": {"a": 13.327, "b": 5.455, "c": 13.708, "beta": 112.28}, "sites": [["Ba", "4i", 0.1291, 0, 0.194], ["Sr", "4i", 0.1781, 0, 0.5683], ["Sr", "4i", 0.3571, 0, 0.0368], ["Sr", "4i", 0.4735, 0, 0.3337], ["Ga", "4i", 0.1544, 0, 0.807]], "relaxed_in": "r²SCAN", "starting_structure": "a calculated one from the Alexandria database"}, "ground_state": {"method": "r²SCAN", "program": "dft", "energy_above_hull_meV_per_atom": 49, "magnetic_order": "antiferromagnetic"}, "notes_on_the_results": {"notes": ["With 2% less and more volume (steps of 0.02 in ln V), and the shape and atoms relaxed, in the same magnetic order, the pressure changes by +0.32 and −0.29 GPa, which is a bulk modulus of 15.3 GPa. Each 1% of volume changes a by 0.42%, b by 0.13% and c by 0.51%, and the angles too.", "The integral of the spin density's size, which is 0.42 μB per atom, changes by −1.43% when squeezed and by +1.38% when stretched, so d ln m/d ln V is 0.70.", "The remaining notes are on the crystal's structure and ground state.", "DFT often gives a metal weak moments that the real one lacks, so this one's may not be real."]}, "run_times": {"this_property": ["r²SCAN relaxation in a fixed cell, 9 runs (20 atoms, 120 k-points, spin-polarised): from 76 s (1 step) to 4.3 min (3 steps) on 16 vCPUs (Intel Xeon), summing to 29 min."]}}